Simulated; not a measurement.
{"formula": "CdZnGe2P4", "space_group": "I-4", "property": "point defect", "of": {"defect": "Cd on Zn's site"}, "method": {"name": "DD-RSH-CAM supercell at one k-point, with the atoms held where r²SCAN left them after a search in PBEsol, and corrected for its size", "program": "VASP 6.6.1, with our DFT code for the band gap and the permittivities, and pydefect 0.10.1 for the correction", "known_error": "This sort of defect wasn't checked systematically, but donors' levels deeper than 0.1 eV were 0.4 eV from measured ones on average, and anion vacancies' 0.2 eV."}, "notes": ["Charges from +2 to −2 were calculated, in a supercell of 48 atoms whose images lie 10.4 Å apart. There, at one mean-value k-point, away from Γ, VASP relaxed 15 defect structures with PBEsol, and then, with r²SCAN, the best at each charge that the defect held. A relaxation stops, often at its first step in the second functional, once it is predicted to gain under 4 meV more in the first or 8 meV in the second, and that gain is counted. One that runs out of steps may have up to 50 meV left. The size correction (after Kumagai and Oba) uses a static permittivity of 12.8 to 12.9 by axis.", "An electron that might trap itself beside it wasn't sought. Only the nearest neighbours are listed, so longer bonds may be left out.", "The remaining notes are on the crystal's structure and ground state.", "The gap in r²SCAN is typically 20 to 30% too narrow, by our tests."], "values": {"host_band_gap_eV": 1.92, "stable_charges": [0], "transition_levels": []}, "structure": {"cell": {"a": 5.594, "c": 10.817}, "sites": [["Cd", "2a", 0, 0, 0], ["Zn", "2c", 0, 0.5, 0.25], ["Ge", "2b", 0, 0, 0.5], ["Ge", "2d", 0, 0.5, 0.75], ["P", "8g", 0.2311, 0.2379, 0.6302]], "relaxed_in": "r²SCAN", "starting_structure": "a calculated one from the Open Quantum Materials Database"}, "ground_state": {"method": "r²SCAN", "program": "our DFT code", "energy_above_hull_meV_per_atom": 12, "magnetic_order": "none"}, "notes_on_the_results": {"notes": ["VASP then ran DD-RSH-CAM on one of the defect's structures and on the perfect cell, with the atoms held. Those are the states that were stable in r²SCAN or might become so, and the hybrid hasn't tested any other charge. The valence-band top is the perfect cell's highest level, moved by r²SCAN's step from its k-point to the true top, and the gap of 1.9 eV is DD-RSH-CAM's by our DFT code. DD-RSH-CAM's share of exact exchange falls from 100% at short range to 9% at long range, which is the inverse of the crystal's electronic permittivity, and is half way between at 0.4 Å.", "The defect is neutral at every Fermi level, with no level found in the gap. No positive state was found to be stable in the gap. No negative state was found to be stable in the gap.", "Counting from the valence-band top, the study from r²SCAN's energies, in HSE06's gap of 1.8 eV, has no level in the gap.", "At a charge of 0, it has 4 P at 2.53 Å, where Zn had 4 P at 2.39 Å."]}, "run_times": {"this_property": ["Our DFT code, r²SCAN DFPT permittivity and Born charges with their ground state (8 atoms, 128 k-points, 9×9×9 k-mesh for the density and further k-points of its own for the field's response): 1.7 min on 16 vCPUs (AMD EPYC).", "Our DFT code, RPA@r²SCAN dielectric matrix at one q-point with its ground state (8 atoms, 4 k-points, 706 empty bands, 150 eV screening cutoff): 8 s on 16 vCPUs (AMD EPYC).", "Our DFT code, DD-RSH-CAM single point (8 atoms, 5×5×5 k-mesh): 61 s on 16 vCPUs (AMD EPYC).", "Our DFT code, DD-RSH-CAM's screened stand-in single point with band energies (8 atoms, 5×5×5 k-mesh, bands at 2 k-points): 90 s on 16 vCPUs (AMD EPYC).", "Our DFT code, r²SCAN single point (8 atoms, 4×4×4 k-mesh): 5 s on 4 vCPUs (Intel Xeon 6975P-C).", "Our DFT code, HSE06 single point with band energies (8 atoms, 5×5×5 k-mesh, bands at 2 k-points): 71 s on 16 vCPUs (AMD EPYC).", "Our DFT code, r²SCAN single point with band energies (8 atoms, 128 k-points, bands at 4 k-points): 6 s on 4 vCPUs (AMD EPYC).", "Our DFT code, r²SCAN DFPT Γ-point phonons, permittivity and Born charges with their ground state (8 atoms, 128 k-points, 9×9×9 k-mesh for the density and further k-points of its own for the field's response): 1.7 min on 16 vCPUs (AMD EPYC).", "pydefect, finite-size charge corrections, 12 runs: 2 to 3 s each on 4 vCPUs, summing to 30 s.", "Its runs, timed or not, include those on the perfect crystal, and the semilocal search for the defect's structures."]}}